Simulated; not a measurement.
{"step": "Mo(N(CH3)2)2(NH3)* → Mo(HN(CH3)2)(N(CH3)2)(NH2)*", "face": "β-Mo₂N(001)", "about": "Part of a network of reactions for the thermal atomic layer deposition of Mo2N on itself. The slab was cut from the crystal at rev-vdW-DF2's lattice (a = 4.244, c = 7.987 Å), and is 10.3 Å thick, with its lowest 67% of atoms held and Mo and N outermost. In rev-vdW-DF2 it had the lowest surface energy of 12 endings with the film's own formula, of 8 low-index faces that aren't polar, each in its smallest cell. In rev-vdW-DF2's tests of this slab with Cl, CO and an adatom, a finer k-mesh than the energies' moved an energy of adsorption by up to 0.03 eV (1.3%), a wider cell (where the site was the same) by 0.01 eV (0.4%), and more held layers by 0.01 eV (0.6%), where the percentages are of those energies' mean size. In rev-vdW-DF2 3.5% of the bulk crystal's phonon modes are imaginary, down to 125i cm⁻¹, so it may distort, though this slab didn't. By that functional's static energies this ending would take up more N wherever the film is stable, so a lone fragment here binds to a face that would probably be partly covered. Vibrations are taken on a rigid slab, so by the reduced mass the stretch of a bond to one of its N, other than H's, can be a quarter or more too low. The film is taken to be this form of the crystal, though it may grow in another, or be amorphous.", "method": "Plane-wave PAW DFT in our DFT code. rev-vdW-DF2 made the structures and vibrations, from starts that learned potentials proposed, and r²SCAN+rVV10, optB88-vdW and RPBE are single points on those structures. optB88-vdW is close kin to rev-vdW-DF2, so their agreement shows little, and RPBE has no dispersion, so it binds large fragments too weakly. A star marks what is adsorbed. Each fragment is alone in its cell on a clean face, where a film that grows is crowded and rough. Energies are electronic, with no zero-point energy unless they say so. The slab is Mo72N36, with its lowest 72 atoms held, in a cell of 1.08 nm² by 30 Å, with a dipole correction. Its k-mesh is 2×2 shifted for structures and 3×3 shifted for energies, which are extrapolated from a Gaussian smearing of 0.2 eV. Each energy had a search for lower electronic states. rev-vdW-DF2's also tested for a magnet, and the other methods have spin only where it found one. Wavenumbers are with the slab held still, so by the reduced mass the stretch of a bond to one of its atoms is too low, by up to about half where that atom is much the lighter. Reactants and products are each at their lowest found, and apart, from runs that aren't among those timed here. Atoms count as bonded within 1.22 times the sum of their covalent radii plus 0.1 Å, and hollows of different stacking aren't told apart.", "search": "The learned potential PET-MAD began 18 scans and 40 guesses with the bonds half made, and refined the lowest, which it also tried at 24 other places. Another learned potential climbed from 32 copies of the lowest tops. DFT tried 3 of the lowest paths, and a lower one may exist. Moves between sites and conformers are taken to be faster than the step. One calculator jumped between all these structures, which is the likely cause of any warning on its trajectory's energy.", "known_errors": ["Against 15 barriers of small molecules on Ru, Rh, Ir and NiAl, derived from measurements (three are those of functionals that match molecular beams, one of them RPBE), the mean absolute error was 0.41 eV (46% of the mean size) in rev-vdW-DF2, 0.50 (55%) in r²SCAN+rVV10, 0.35 (39%) in optB88-vdW and 0.16 (18%) in RPBE. On average rev-vdW-DF2 put the 7 from the gas 0.56 eV (77%) too low, the 5 splittings on the surface 0.29 eV (31%) too low and the 3 recombinations 0.28 eV (22%) too high. In rev-vdW-DF2, 29 differences between them of over 0.2 eV (0.87 on average) were 58% off, and 86% had the right sign. So rev-vdW-DF2 missed our pass mark (0.2 eV and 25%, with differences under 50% off and 85% right in sign). RPBE met it. Trends between faces are barely tested. No measured case had a halogen, a precursor or a large ligand, or was on Mo or a silicide.", "In all 26 whole reactions that were checked against tabulated enthalpies (of metal halides, carbonyls and RuO₄), all four methods put the way from the gaseous precursor to the film too far uphill, by a mean 1.6 to 1.9 eV a molecule (47% to 57% of the mean size). Their spread doesn't show this error, and how it's shared among the steps is unknown.", "A random 162 steps were searched again on PET-MAD alone, about three times as hard and from another seed. In rev-vdW-DF2 its top was over 0.1 eV lower (about 14% of a typical barrier) in 24, and that much higher in 11. Only 10 of the lower ones were converged saddles that lead to the products, and those were at most 0.5 eV lower.", "As a test of the program alone, VASP made r²SCAN+rVV10 single points on the same structures for 1099 steps of smaller fragments without spin. Its barriers differed from our DFT code's by a mean 0.004 eV (0.6% of their mean size), and by at most 0.03."], "outcome": "The top is a saddle that was converged on DFT's forces, with a negative curvature along its mode. DFT relaxations from its two sides gave the structures before and after it. Those could stop at 0.05 eV/Å, so either may be a shelf and no true minimum.", "top_above_the_reactants_eV": {"rev-vdW-DF2": 1.27, "r²SCAN+rVV10": 1.26, "optB88-vdW": 1.3, "RPBE": 1.3, "range": "0.04 eV, 3% of their mean size (0.04 eV without RPBE)"}, "reaction_energy_eV": {"rev-vdW-DF2": -0.05, "r²SCAN+rVV10": 0.0, "optB88-vdW": -0.06, "RPBE": -0.33, "range": "0.33 eV, 300% of their mean size (0.06 eV without RPBE)", "signs": "too near zero to tell"}, "rates": {"about": "By transition-state theory, at kT/h over the highest in free energy of the top and the two sides, with no tunnelling, diffusion or count of equivalent paths. Where two fragments meet, a constant is per site, and is to be multiplied by both coverages. The adsorbate's atoms vibrate harmonically on a rigid slab, with imaginary modes and those under 50 cm⁻¹ raised to that, which understates the entropy of what is loosely bound.", "°C": [200, 300, 400], "forward": {"rev-vdW-DF2_zero_point_change_to_the_top_eV": -0.14, "rev-vdW-DF2_prefactor_over_the_top_at_300_°C_per_s": "3.8e+12", "log10_rate_constant_per_s": {"rev-vdW-DF2": [0.5, 2.6, 4.1], "r²SCAN+rVV10": [0.6, 2.7, 4.2], "optB88-vdW": [0.2, 2.4, 3.9], "RPBE": [0.2, 2.4, 3.9], "range": [0.4, 0.3, 0.3], "range_without_RPBE": [0.4, 0.3, 0.3]}}, "backward": {"rev-vdW-DF2_zero_point_change_to_the_top_eV": -0.18, "rev-vdW-DF2_prefactor_over_the_top_at_300_°C_per_s": "5.5e+12", "log10_rate_constant_per_s": {"rev-vdW-DF2": [0.5, 2.7, 4.2], "r²SCAN+rVV10": [1.1, 3.2, 4.7], "optB88-vdW": [0.1, 2.4, 4.0], "RPBE": [-2.8, 0.0, 2.0], "range": [3.9, 3.2, 2.7], "range_without_RPBE": [1.0, 0.8, 0.7]}}}, "in_rev-vdW-DF2": {"apart": {"Mo(N(CH3)2)2(NH3)*": "Mo to 4 Mo; N to 1 Mo (×2)", "Mo(HN(CH3)2)(N(CH3)2)(NH2)*": "Mo to 4 Mo; N to 1 Mo (×2)"}, "along_the_path": {"before": {"eV_against_the_top_on_the_structures_mesh": -1.27, "parting_N20–H23_Å": 1.02, "forming_N15–H23_Å": 2.83, "bonded": "Mo to 4 Mo; N to 1 Mo (×2)"}, "top": {"eV_against_the_top_on_the_structures_mesh": 0.0, "parting_N20–H23_Å": 1.43, "forming_N15–H23_Å": 1.22, "bonded": "Mo to 4 Mo; N to 1 Mo (×2)"}, "after": {"eV_against_the_top_on_the_structures_mesh": -0.26, "parting_N20–H23_Å": 1.86, "forming_N15–H23_Å": 1.05, "bonded": "Mo to 5 Mo; N to 1 Mo (×2)"}}, "at_the_top": {"bonds_to_the_slab_Å": {"Mo1–Mo(s)": [2.28, 2.76, 2.78, 3.06], "N6–Mo(s)": [2.19], "N15–Mo(s)": [2.35]}, "own_bonds_Å": {"Mo1–N6": 2.12, "C2–N6": 1.47, "N6–C7": 1.47, "Mo1–N15": 2.49, "C11–N15": 1.48, "N15–C16": 1.48, "Mo1–N20": 2.14, "Mo1–H23": 2.1, "N15–H23": 1.22}, "bader_charge_e": -0.32, "bader_charges_e": {"Mo1": 0.77, "C2": 0.3, "N6": -1.08, "C7": 0.3, "C11": 0.26, "N15": -1.1, "C16": 0.3, "N20": -1.19}, "work_function_eV": {"clean": 4.15, "with_it": 3.23}, "d_band_centre_of_the_bonded_atoms_when_clean_eV": -0.3, "largest_move_of_a_slab_atom_Å": 0.3, "wavenumbers_cm-1": "841i 73 82 93 98 138 150 159 182 189 208 212 233 240 255 264 275 299 311 315 410 436 466 499 507 542 584 635 880 906 1007 1011 1051 1058 1100 1107 1109 1112 1193 1193 1356 1365 1389 1392 1414 1416 1418 1420 1432 1436 1437 1448 1474 1504 1647 2843 2846 2863 2882 2909 2912 2924 2937 2938 2994 3009 3018 3385 3477", "structure_Å": "Mo1 0.00 0.00 1.55; C2 -2.59 1.38 2.62; H3 -3.21 2.30 2.58; H4 -2.46 1.11 3.69; H5 -3.12 0.57 2.12; N6 -1.28 1.63 1.99; C7 -0.56 2.59 2.83; H8 0.44 2.81 2.42; H9 -1.12 3.54 2.90; H10 -0.45 2.20 3.86; C11 1.94 -2.95 2.43; H12 1.02 -3.43 2.05; H13 2.83 -3.41 1.97; H14 1.98 -3.12 3.52; N15 1.90 -1.50 2.13; C16 3.08 -0.85 2.74; H17 4.02 -1.27 2.32; H18 3.07 0.23 2.55; H19 3.09 -1.03 3.84; N20 -0.17 -0.74 3.55; H21 -0.86 -1.47 3.74; H22 -0.14 -0.10 4.35; H23 1.02 -1.21 2.93; Mo(s) -1.14 -1.12 -0.07; Mo(s) 1.73 1.73 -0.27; Mo(s) -1.16 1.81 -0.18; Mo(s) 1.82 -1.16 -0.20"}}, "notes": ["Past the top further bonds part, to give Mo(N(CH3)2)(NH2)* + HN(CH3)2*, so the path doesn't end at the equation's products, and any backward rate follows only from detailed balance."], "run_times": ["a search for a fragment's poses with the learned potential PET-MAD (131 atoms): 1,459 s on 16 vCPUs (AMD EPYC).", "a search for a step's saddles with the learned potential PET-MAD (131 atoms): 2,107 s on 16 vCPUs (Intel Xeon).", "rev-vdW-DF2 search for a saddle and its ends in our DFT code, with the learned potential PET-MAD choosing the steps, 2 runs (131 atoms): 4,375 to 5,074 s each on 16 vCPUs (Intel Xeon).", "rev-vdW-DF2 relaxation of a slab in our DFT code (108 atoms): 56 s on 16 vCPUs (AMD EPYC).", "rev-vdW-DF2 single point on a slab in our DFT code, with a search for lower electronic states, 3 runs (108 to 131 atoms): 44 to 733 s each on 16 vCPUs (AMD EPYC, Intel Xeon).", "r²SCAN+rVV10 single point on a slab in our DFT code, with a search for lower electronic states, 2 runs (108 to 131 atoms): 206 to 544 s each on 16 vCPUs (AMD EPYC, Intel Xeon).", "optB88-vdW single point on a slab in our DFT code, with a search for lower electronic states, 2 runs (108 to 131 atoms): 107 to 324 s each on 16 vCPUs (Intel Xeon).", "RPBE single point on a slab in our DFT code, with a search for lower electronic states, 2 runs (108 to 131 atoms): 61 to 108 s each on 16 vCPUs (AMD EPYC).", "searches for saddles and their ends with a learned potential, and not DFT (131 atoms): 26 s on one shared H100.", "rev-vdW-DF2 force constants of an adsorbate by finite differences in our DFT code, 4 runs (131 atoms): 801 to 3,055 s each on 16 vCPUs (AMD EPYC, Intel Xeon)."]}